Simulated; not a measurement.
{"formula": "C11H7ClN4O", "space_group": "P-1", "property": "effective masses", "method": {"name": "r²SCAN+rVV10 without spin–orbit coupling or phonons, as the bare bands' conductivity masses, averaged over each edge's carriers at 300 K", "program": "The DFT code and BoltzTraP2 26.3.1"}, "notes": ["A carrier's mass is the harmonic mean over directions.", "The distance to the next band is the least at one k-point, among the states within 0.1 eV of the edge.", "Coordinates of k are in the reciprocal axes of the conventional cell.", "The remaining notes are on the crystal's structure and ground state.", "In a crystal of molecules, the gap in r²SCAN+rVV10 was typically 35 to 45% narrower than by G₀W₀ in our tests."], "values": {"electron_mass_mₑ": 6.4, "electron_masses_by_direction_mₑ": {"at 6° from a": 2.5, "at 21° from b": 24, "at 15° from the normal to the ab plane": 41}, "electron_density_of_states_mass_mₑ": 8.8, "effective_density_of_conduction_states_at_300_K_per_cm3": 6.6e+20, "conduction_bottom_at": "zone-boundary point k = (0.5, 0.5, 0)", "distance_to_the_next_conduction_band_eV": 0.0, "hole_mass_mₑ": 4.3, "hole_masses_by_direction_mₑ": {"at 3° from the normal to the ab plane": 2.3, "at 3° from [110]": 5.0, "at 25° from [1−10]": 16}, "hole_density_of_states_mass_mₑ": 5.9, "effective_density_of_valence_states_at_300_K_per_cm3": 3.6e+20, "valence_top_at": "near k = (0.29, 0.17, −0.05)", "distance_to_the_next_valence_band_eV": 0.08}, "structure": {"cell": {"a": 5.836, "b": 8.808, "c": 10.063, "alpha": 82.16, "beta": 82.34, "gamma": 81.74}, "sites": [["C", "2i", 0.0061, 0.2699, 0.0671], ["C", "2i", 0.0007, 0.842, 0.3719], ["C", "2i", 0.0682, 0.7266, 0.7938], ["C", "2i", 0.1171, 0.8172, 0.0053], ["C", "2i", 0.1352, 0.2699, 0.79], ["C", "2i", 0.1361, 0.8813, 0.2377], ["C", "2i", 0.1912, 0.3439, 0.0038], ["C", "2i", 0.2615, 0.3457, 0.865], ["C", "2i", 0.2925, 0.3483, 0.552], ["C", "2i", 0.3145, 0.9642, 0.2124], ["C", "2i", 0.4604, 0.4151, 0.8074], ["H", "2i", 0.1007, 0.0547, 0.5901], ["H", "2i", 0.1087, 0.7847, 0.4494], ["H", "2i", 0.2108, 0.3568, 0.4596], ["H", "2i", 0.2849, 0.4019, 0.0636], ["H", "2i", 0.2947, 0.4641, 0.5779], ["H", "2i", 0.4103, 0.9936, 0.1158], ["H", "2i", 0.4703, 0.2902, 0.5341], ["O", "2i", 0.2762, 0.8913, 0.9559], ["N", "2i", 0.0385, 0.8123, 0.1436], ["N", "2i", 0.1327, 0.7214, 0.6804], ["N", "2i", 0.1539, 0.2617, 0.6586], ["N", "2i", 0.3714, 0.5295, 0.2335], ["Cl", "2i", 0.4056, 0.0362, 0.3446]], "relaxed_in": "r²SCAN+rVV10", "starting_structure": "a measured one from the Crystallography Open Database"}, "ground_state": {"method": "r²SCAN+rVV10", "program": "dft", "energy_above_hull_meV_per_atom": 342, "magnetic_order": "none"}, "notes_on_the_results": {"on_the_method": {"known_error": "We have no test on crystals of molecules or on bands as narrow as its electrons' and holes', whose masses depend strongly on the functional, and whose real carriers often hop as small polarons."}}, "run_times": {"this_property": ["r²SCAN+rVV10 single point with band energies, 6 runs (48 atoms, 24 k-points): from 8 s (bands at 2 k-points) to 50 s (bands at 320 k-points) on 16 vCPUs (AMD EPYC), summing to 3.0 min.", "BoltzTraP2, band interpolation and Boltzmann transport (48 atoms, 5 bands, 549 irreducible k-points): 6 s on 4 vCPUs (AMD EPYC).", "Together these used 49 vCPU-minutes."]}}